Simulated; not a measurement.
{"formula": "Sr2HfRuO6", "space_group": "I4/m", "property": "infrared spectrum", "method": {"name": "PBEsol+U (U = 3.5 eV on Ru), from the harmonic vibrations at Γ and the Born charges", "program": "dft", "known_error": "In our tests of r²SCAN on 200 measured infrared and Raman lines of 41 crystals, half of the frequencies were within 1.6% and nine in ten within 7%, soft ones worst, but no intensity was compared with a measurement; none of those tests was on a magnet or was in PBEsol+U."}, "notes": ["By symmetry, the optical modes are 4Ag + 4Eg, seen in Raman spectra alone; and 5Au + 5Eu, seen in infrared spectra alone.", "Only a few kinds of bond are examined in naming a mode's motion, so it may also stretch others.", "The magnetic order has less symmetry than the atoms, and the modes are averaged over its domains, so any splitting that it causes is left out.", "The lines are at their harmonic, transverse frequencies. Stability away from Γ wasn't calculated. Intensities are areas, averaged over directions and for a mole of the formula as it's written. A relative one has the largest as 100, and is null where symmetry forbids the line. Brackets give the direction of the field that is absorbed. Only the main shares of the kinetic energy are given.", "HSE06, or a U, can also open a gap in a crystal that is really a metal, and an insulator's response then doesn't apply to it.", "The remaining notes are on the crystal's structure and ground state.", "Without a U, r²SCAN can turn an insulating oxide or halide with moments into a metal.", "The magnetic orders were compared without spin–orbit coupling, which is strong on Ru, and can change which is lowest.", "r²SCAN can give a metal moments that are too large, or that the real one lacks, and can choose the wrong order."], "caution": "Some of these results are doubtful; see the notes after them.", "structure": {"cell": {"a": 5.643, "c": 8.088}, "sites": [["Sr", "4d", 0, 0.5, 0.25], ["Hf", "2a", 0, 0, 0], ["Ru", "2b", 0, 0, 0.5], ["O", "4e", 0, 0, 0.2541], ["O", "8h", 0.2157, 0.2937, 0]], "relaxed_in": "r²SCAN", "starting_structure": "a calculated one, made by putting other elements into a structure from the Materials Project or the Crystallography Open Database and relaxing it with the learned potential PET-OMat"}, "values": {"infrared_active_lines": 10, "strongest_line_cm-1": 577, "its_intensity_km_per_mol": 4675, "total_intensity_km_per_mol": 12915, "highest_polar_longitudinal_frequency_cm-1": 730, "lines": [{"frequency_cm-1": 56, "symmetry": "Eg", "relative_intensity": null, "raman_active": true, "kinetic_energy": "O 86%"}, {"frequency_cm-1": 106, "symmetry": "Au (∥ c)", "relative_intensity": 8, "raman_active": false, "kinetic_energy": "Sr 67%, O 15%"}, {"frequency_cm-1": 110, "symmetry": "Ag", "relative_intensity": null, "raman_active": true, "kinetic_energy": "Sr 99%"}, {"frequency_cm-1": 141, "symmetry": "Eu (⊥ c)", "relative_intensity": 5, "raman_active": false, "kinetic_energy": "Sr 65%, Hf 17%"}, {"frequency_cm-1": 152, "symmetry": "Eg", "relative_intensity": null, "raman_active": true, "kinetic_energy": "Sr 86%"}, {"frequency_cm-1": 212, "symmetry": "Ag", "relative_intensity": null, "raman_active": true, "kinetic_energy": "O 100%"}, {"frequency_cm-1": 221, "symmetry": "Au (∥ c)", "relative_intensity": 16, "raman_active": false, "kinetic_energy": "Hf 56%, O 30%"}, {"frequency_cm-1": 230, "symmetry": "Eu (⊥ c)", "relative_intensity": 34, "raman_active": false, "kinetic_energy": "Hf 47%, O 32%, Ru 20%"}, {"frequency_cm-1": 265, "symmetry": "Eu (⊥ c)", "relative_intensity": 8, "raman_active": false, "kinetic_energy": "O 96%"}, {"frequency_cm-1": 312, "symmetry": "Au (∥ c)", "relative_intensity": 3, "raman_active": false, "kinetic_energy": "O 90%"}, {"frequency_cm-1": 338, "symmetry": "Au (∥ c)", "relative_intensity": 7, "raman_active": false, "kinetic_energy": "O 55%, Ru 43%"}, {"frequency_cm-1": 350, "symmetry": "Ag", "relative_intensity": null, "raman_active": true, "kinetic_energy": "O 99%"}, {"frequency_cm-1": 354, "symmetry": "Eu (⊥ c)", "relative_intensity": 38, "raman_active": false, "kinetic_energy": "O 51%, Ru 47%"}, {"frequency_cm-1": 387, "symmetry": "Eg", "relative_intensity": null, "raman_active": true, "kinetic_energy": "O 100%"}, {"frequency_cm-1": 544, "symmetry": "Eg", "relative_intensity": null, "raman_active": true, "kinetic_energy": "O 100%", "motion": "stretches Hf–O and Ru–O"}, {"frequency_cm-1": 550, "symmetry": "Au (∥ c)", "relative_intensity": 59, "raman_active": false, "kinetic_energy": "O 93%", "motion": "stretches Ru–O and Hf–O"}, {"frequency_cm-1": 577, "symmetry": "Eu (⊥ c)", "relative_intensity": 100, "raman_active": false, "kinetic_energy": "O 94%", "motion": "stretches Ru–O and Hf–O"}, {"frequency_cm-1": 812, "symmetry": "Ag", "relative_intensity": null, "raman_active": true, "kinetic_energy": "O 100%", "motion": "stretches Hf–O and Ru–O"}]}, "ground_state": {"method": "r²SCAN", "program": "dft", "energy_above_hull_meV_per_atom": 8, "magnetic_order": "ferromagnetic"}, "notes_on_the_results": {"notes": ["Those differ slightly, which adds to the error of any difference between the runs, and can by itself fail a check.", "In r²SCAN the gap is under 0.3 eV, so the crystal was relaxed again in PBEsol+U, with a U of 3.5 eV on Ru. These results are for that crystal, and the structure that is given is the one from which it began. The new cell is 1.2% smaller, with the space group R-3, and its gap on the k-mesh is 0.58 eV. Any axes, sites and symmetries in these results are that group's.", "The Born charges, as means over directions and each element's atoms, are 2.57 for Sr, 6.71 for Hf, 4.78 for Ru and −2.77 for O. A line's dipole needn't follow from the mean Born charges, since their principal values run from −4.96 to −1.53 for O.", "The crystal has no gap in r²SCAN, and a separate run found one of 0.78 eV in HSE06. That gap is from a start with the d or f orbitals filled another way, which ends 27 meV per atom below the usual start, with no atom moved. That gap is without spin–orbit coupling, which could narrow or close it. A run from such a start needn't keep the magnetic order.", "The remaining notes are on the crystal's structure and ground state.", "The Ru ions lie on a symmetry axis and, by a rough count from the net moment, may have their d level partly filled. Uniform strains that split it led to no clearly lower state, but no run started from a Jahn–Teller distortion that alternates from ion to ion. So r²SCAN could have missed a gap that needs such a distortion, or an order of the orbitals or charges."]}, "run_times": {"this_property": ["PBEsol+U single point, 2 runs (10 atoms, 4×4×4 k-mesh, spin-polarised): 11 to 13 s each on 4 vCPUs (Intel Xeon).", "PBEsol+U search for the lowest filling of the orbitals, 3 runs (10 atoms, 3×3×3 k-mesh, spin-polarised, light settings): 14 s to 2.2 min each on 4 vCPUs (Intel Xeon), summing to 3.1 min.", "PBEsol+U single point, 10 runs (10 atoms, spin-polarised): from 10 s (48 k-points, light settings) to 24 s (4×4×4 k-mesh) on 4 vCPUs (Intel Xeon), summing to 2.9 min.", "PBEsol+U single point (10 atoms, 384 k-points, spin-polarised): 13 s on 16 vCPUs (AMD EPYC).", "PBEsol+U relaxation (10 atoms, 5×5×5 k-mesh, spin-polarised, 10 steps): 73 s on 4 vCPUs (Intel Xeon).", "PBEsol+U relaxation, 3 runs (10 atoms, spin-polarised): from 21 s (7×7×7 k-mesh, 2 steps) to 28 s (150 k-points, 8 steps) on 16 vCPUs, summing to 72 s.", "PBEsol+U single point with band energies, 2 runs (10 atoms, 7×7×7 k-mesh, spin-polarised): 26 s (bands at 97 k-points) and 37 s (bands at 507 k-points) on 16 vCPUs (Intel Xeon).", "PBEsol+U DFPT Γ-point phonons, permittivity and Born charges with their ground state (10 atoms, 6×6×6 k-mesh, further k-points of its own for the field's response, spin-polarised): 4.5 min on 16 vCPUs (Intel Xeon).", "Together these used 2.4 vCPU-hours."]}}